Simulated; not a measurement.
{"formula": "K2PtC2", "space_group": "P-3m1", "property": "spin–orbit splittings at the band edges", "method": {"name": "r²SCAN with spin–orbit coupling", "program": "dft", "known_error": "In our tests on 11 semiconductors with no atom heavier than tellurium, r²SCAN's split-off energies were typically 5% under the measured ones (in Carrier and Wei, arXiv:cond-mat/0403409), while its gaps are usually too narrow, and its spin splittings have had only one test against measurement (Sakano et al., arXiv:1205.3005)."}, "notes": ["The bands, and so the gap, were made self-consistent with spin–orbit coupling, with no atom moved.", "The crystal has an inversion, which with time reversal keeps every level twofold, so no band's spins are split.", "The ground state's gap with the coupling is from another run, whose band edges were sought in another way.", "The remaining notes are on the crystal's structure and ground state.", "In an intermetallic compound, boride, carbide or silicide of a transition metal, the gap in r²SCAN can be too wide as well as too narrow.", "With spin–orbit coupling a gap in r²SCAN is usually too narrow, so it needn't be nearer the real one than the gap without."], "structure": {"cell": {"a": 5.131, "c": 5.202}, "sites": [["K", "2d", "1/3", "2/3", 0.2783], ["Pt", "1a", 0, 0, 0], ["C", "2c", 0, 0, 0.3783]], "relaxed_in": "r²SCAN", "starting_structure": "a calculated one from the Materials Project"}, "values": {"r²SCAN_gap_without_the_coupling_eV": 1.08, "r²SCAN_gap_with_the_coupling_eV": 0.78, "valence_top_at": "A", "conduction_bottom_at": "L", "valence_spin_splitting_meV": 0, "valence_spin_splitting_coefficient_α_eV_Å": 0, "conduction_spin_splitting_meV": 0, "conduction_spin_splitting_coefficient_α_eV_Å": 0}, "ground_state": {"method": "r²SCAN", "program": "dft", "energy_above_hull_meV_per_atom": 0, "magnetic_order": "none"}, "notes_on_the_results": {"notes": ["Without the coupling, neither edge is a threefold level that lies clear of the other bands, so no split-off energy is given."]}, "run_times": {"this_property": ["r²SCAN+SOC single point with band energies (5 atoms, 5×5×5 k-mesh, with a search for the band edges): 18 s on 16 vCPUs (AMD EPYC)."]}}